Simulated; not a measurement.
{"formula": "Cs2Hg6S7", "space_group": "P4_2nm", "property": "a calculation that gave no result", "of": "a U for most anions' p and metals' d shells, and the gap", "method": {"name": "ACBN0, starting from the crystal as relaxed in r²SCAN+rVV10", "program": "Octopus 16.4", "in_general": "ACBN0 gives most anions' p shells and most metals' filled or filling d shells a U, from their Hartree–Fock energy, self-consistently in PBEsol without spin–orbit coupling. Its orbitals aren't orthogonalised, which can change gaps by 1 eV. A magnet starts from its ground state's order, and its orbitals' states aren't searched. On 67 crystals, four magnetic, our tests missed measured gaps by 0.5 eV on average, and by up to 2.4. Our own scripts read the gaps from them."}, "notes": ["Its times may leave out other runs that it had begun."], "structure": {"cell": {"a": 14.006, "c": 4.173}, "sites": [["Cs", "4c", 0.1694, 0.1694, 0], ["Hg", "4c", 0.4014, 0.4014, 0.1083], ["Hg", "8d", 0.0749, 0.652, 0.0085], ["S", "2a", 0, 0, 0.284], ["S", "4c", 0.3163, 0.3163, 0.5061], ["S", "8d", 0.0205, 0.3062, 0.5077]], "relaxed_in": "r²SCAN+rVV10", "starting_structure": "a measured one from the Crystallography Open Database"}, "notes_on_the_results": {"notes": ["The calculation was stopped at our limit on time or memory, which doesn't show that ACBN0 fails here."]}, "run_times": {"this_calculation": ["Octopus, PBEsol ACBN0 self-consistent DFT+U ground state, unfinished (30 atoms, 16 k-points, 26×82×82 real-space grid): 15 min on 32 vCPUs (Intel Xeon)."]}}